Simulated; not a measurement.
{"molecule": "RuOI2", "what": "The cross section and rate for the ionisation of diiodooxoruthenium by electrons, with its polarisability, in the gas", "formula": "I2ORu", "about": "Each species is calculated as one molecule in vacuum, in its lowest form found. Molecules are chosen to fill series, and some have never been made.", "series": ["The ions of MOI2, in the gas", "The ions of Ru(O)X2, in the gas", "The ions of RuOₙI2, in the gas", "The ions of RuOIₙ, in the gas"], "method": {"structure": "The lowest form found of the neutral, a singlet, from starts that the learned potential OrbMol-v2 proposed. It was relaxed in ωB97X-D3(BJ), in PySCF.", "cross_section": "The binary-encounter-Bethe (BEB) model of Kim and Rudd (Phys. Rev. A 50, 3954), a formula with no fitted constant, on the binding and kinetic energies of Hartree–Fock orbitals from PySCF 2.15.1. Those are in def2-TZVP. The level with the largest share (83%) of the orbital that ωB97X-D3(BJ)'s ion lacks is moved to ωB97M-V's vertical ionisation energy, as is any that lies above that, and the others keep Hartree–Fock's energies, which are often too deep. The rates depend strongly on those levels, so they're rougher than the peak. It's the total over all the ions that a collision gives, but leaves out excitation followed by autoionisation. Orbitals of like energies are listed together. Atoms beyond Ne have that basis uncontracted, and SBKJC core potentials, after Huo and Kim (Chem. Phys. Lett. 319, 576). Ionisation from those cores is left out.", "on_G₀W₀'s_levels": "The same sum, on ωB97X-D3(BJ)'s orbitals in that basis, with their binding energies from PySCF's G₀W₀ (density-fitted, by analytic continuation), and with no level moved. Each estimates a band of the photoelectron spectrum, without spin–orbit coupling, though beyond about 20 eV a real band often breaks up into satellites. Levels that DFT puts deeper than 40 eV only keep DFT's energies, and are marked so. A level's make-up is Löwdin's, in the free atoms' orbitals.", "dipole_and_polarisability": "ωB97M-V without its VV10 term, in PySCF, with all electrons in x2c-TZVPPall and diffuse functions. The polarisability is the electronic part alone, from the dipole in small static fields."}, "checks_against_measurements": ["On 1 measured peak cross section of a transition metal's compound, BEB on Hartree–Fock's levels is off by 0.30 Å² (2.0%), but that is too few to judge. BEB on G₀W₀'s levels is off by 9.7%.", "The rates, and the cross sections away from the peak, aren't checked.", "On 23 measured first photoelectron bands of transition metals' compounds (mostly closed shells), G₀W₀ is off by a mean of 0.25 eV (2.6%) and at most 0.7 eV, which passes the limit of 5% that was set beforehand. Their deeper levels aren't checked.", "On 16 measured polarisabilities (of hydrides, halides, three metallocenes and OsO4), ωB97M-V is off by a mean of 0.31 Å³ (3.6%), which passes the limit of 6% that was set beforehand, as do its trends. It had no case like this one, so this counts as unchecked."], "doubts": ["Some of these results are doubtful; see the notes after them."], "vertical_ionisation_energy_eV": {"ωB97M-V": 9.04, "PBE0-D3(BJ)": 8.75, "r²SCAN-D4": 8.47, "B2GP-PLYP-D3(BJ)": 8.57, "CCSD(T)": 8.73}, "Hartree–Fock_orbitals_[binding_eV,kinetic_eV,electrons]": [[9.9, 21.6, 2, "moved to the ionisation energy"], [10.3, 14.7, 2], [10.8, 25.4, 2], [11.1, 14.0, 2], [11.7, 18.4, 2], [12.3, 28.9, 2], [14.7, 55.7, 2], [14.7, 63.1, 2], [17.0, 58.1, 2], [17.9, 56.6, 2], [18.5, 70.3, 2], [24.6, 11.9, 4], [36.5, 85.8, 2], [64.0, 60.6, 4], [65.5, 59.4, 2], [92.0, 37.4, 2], [563.4, 794.7, 2]], "BEB_cross_section_Å²": {"10 eV": 0.204, "12 eV": 1.25, "15 eV": 3.73, "20 eV": 7.31, "30 eV": 11.7, "50 eV": 14.7, "70 eV": 15.0, "100 eV": 14.3, "200 eV": 11.0, "500 eV": 6.38, "1000 eV": 3.85}, "its_peak": {"eV": 64, "Å²": 15.1}, "BEB_rate_coefficient_for_Maxwellian_electrons_m³_per_s": {"kT = 2 eV": {"value": 6.5e-16, "with_the_methods'_highest_and_lowest_ionisation_energies": [6.5e-16, 7.7e-16]}, "kT = 3 eV": {"value": 4.7e-15, "with_the_methods'_highest_and_lowest_ionisation_energies": [4.7e-15, 5.3e-15]}, "kT = 5 eV": {"value": 2.7e-14, "with_the_methods'_highest_and_lowest_ionisation_energies": [2.7e-14, 2.9e-14]}, "kT = 10 eV": {"value": 1.2e-13, "with_the_methods'_highest_and_lowest_ionisation_energies": [1.2e-13, 1.3e-13]}}, "on_G₀W₀'s_levels": {"G₀W₀_levels_[binding_eV,kinetic_eV,electrons,make-up]": [[8.9, 31.2, 2, "77% I 5p, 23% Ru 4d"], [9.5, 41.5, 2, "43% Ru 4d, 42% I 5p"], [9.9, 15.5, 2, "97% I 5p"], [10.5, 15.9, 2, "91% I 5p"], [10.9, 18.7, 2, "85% I 5p"], [11.4, 31.1, 2, "67% I 5p, 20% O 2p"], [11.4, 51.0, 2, "76% Ru 4d, 23% I 5p"], [12.1, 38.8, 2, "49% Ru 4d, 45% I 5p"], [15.5, 59.3, 4, "62% O 2p, 34% Ru 4d"], [16.0, 71.3, 2, "57% O 2p, 31% Ru 4d"], [21.2, 11.9, 4, "91% I 5s"], [30.2, 87.5, 2, "83% O 2s"], [55.6, 60.7, 4, "100% Ru 4p", "DFT's"], [58.1, 59.6, 2, "95% Ru 4p", "DFT's"], [79.9, 37.5, 2, "97% Ru 4s", "DFT's"], [526.7, 793.9, 2, "100% O 1s", "DFT's"]], "BEB_cross_section_Å²": {"10 eV": 0.274, "12 eV": 1.81, "15 eV": 4.8, "20 eV": 8.89, "30 eV": 13.9, "50 eV": 17.1, "70 eV": 17.4, "100 eV": 16.4, "200 eV": 12.6, "500 eV": 7.28, "1000 eV": 4.38}, "its_peak": {"eV": 63, "Å²": 17.4}, "BEB_rate_coefficient_for_Maxwellian_electrons_m³_per_s": {"kT = 2 eV": 8.6e-16, "kT = 3 eV": 6.1e-15, "kT = 5 eV": 3.4e-14, "kT = 10 eV": 1.5e-13}, "agreement": "Its first level, at 8.92 eV, is 2% below ωB97M-V's vertical ionisation energy without its spin–orbit shift. Its peak is 16% above that on Hartree–Fock's levels, and its rate at kT = 3 eV is 29% above theirs."}, "in_ωB97M-V": {"dipole_moment_D": 0.26, "mean_polarisability_Å³": 17.4}, "atoms_in_ωB97X-D3(BJ)_Å": "Ru 0.000 0.000 0.000; O -0.499 0.421 -1.449; I -1.443 0.003 2.031; I 2.323 -0.739 0.517", "notes_on_the_results": {"doubts": ["The methods disagree on the spin of RuOI2: the triplet is lower in r²SCAN-D4, by up to 0.02 eV. The relaxed RuOI2 is taken as the singlet in every method.", "In the reference determinant of B2GP-PLYP-D3(BJ), RuOI2⁺ at the neutral's structure is a mixture of spins (⟨S²⟩ is 0.91, against 0.75 for a pure doublet), which makes B2GP-PLYP-D3(BJ) less sure."]}, "run_times": ["ωB97X-D3(BJ) relaxations of a neutral species, with its vibrations, and its single points in four functionals and with spin–orbit coupling, and its ions at that structure, its Hartree–Fock orbitals and its dipole in small fields, in PySCF (4 atoms): 2,113 s on 8 vCPUs (AMD EPYC).", "a repeat of a neutral's Hartree–Fock orbitals, in PySCF (4 atoms): 13 s on 16 vCPUs (AMD EPYC).", "ωB97X-D3(BJ) single points of a neutral and its cation, with the neutral's Hartree–Fock orbitals and G0W0 levels, in PySCF (4 atoms): 136 s on 4 vCPUs (AMD EPYC)."]}